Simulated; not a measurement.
{"formula": "Na2NpS3", "space_group": "C2/m", "property": "Bader charges", "method": {"name": "r²SCAN, with Bader's analysis of the density", "program": "our DFT code", "known_error": "In our tests on over 100 crystals, our DFT code's and VASP's mean charges of an element differed by 0.01 e in the median, and by about 0.3 e at most, in perchlorates, where our DFT code's match a calculation with all the electrons."}, "notes": ["A Bader charge is not an oxidation state: in a salt it's usually smaller, and in an alloy it also counts how the atoms share the space.", "Our own script averages the atoms' charges, and gives any maximum of the density on a bond between two like atoms of a non-metal or metalloid to those atoms.", "The values leave out spin–orbit coupling.", "The remaining notes are on the crystal's structure and ground state.", "A partly filled 5f shell has several states in r²SCAN, and a calculation can end in one that is up to 0.1 eV per atom above the lowest, with another gap and another ranking of the magnetic orders.", "The ground state's moments on neptunium are the spins alone, without the orbital moments that spin–orbit coupling brings. The real moments on neptunium, and their order, may be quite different, or they may vanish.", "r²SCAN puts the filled 5f levels of neptunium too high and the empty ones too low, so the real gap may be much wider than r²SCAN's.", "With spin–orbit coupling a gap in r²SCAN is usually too narrow, so it needn't be nearer the real one than the gap without.", "r²SCAN can choose the wrong magnetic order, or give one to a crystal that really has none."], "structure": {"cell": {"a": 6.984, "b": 12.092, "c": 6.975, "beta": 109.63}, "sites": [["Na", "2a", 0, 0, 0], ["Na", "2d", 0, 0.5, 0.5], ["Na", "4g", 0, 0.3402, 0], ["Np", "4h", 0, 0.1673, 0.5], ["S", "4i", 0.2218, 0, 0.7306], ["S", "8j", 0.2448, 0.1781, 0.2711]], "relaxed_in": "r²SCAN", "starting_structure": "a calculated one from the Alexandria database"}, "values": {"mean_charges_e": {"Na": 0.87, "Np": 2.06, "S": -1.26}, "mean_basin_volumes_Å3": {"Na": 9.4, "Np": 19.1, "S": 33.6}}, "ground_state": {"method": "r²SCAN", "program": "our DFT code", "energy_above_hull_meV_per_atom": 0, "magnetic_order": "antiferromagnetic"}, "run_times": {"this_property": ["Our DFT code, r²SCAN single point with Bader charges (24 atoms, 75 k-points, spin-polarised): 4.2 min on 16 vCPUs (Intel Xeon)."]}}